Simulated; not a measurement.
{"title": "Ta dissolved in TiSi", "series": ["Guests in TiSi, between the sites", "Guests in TiSi, on the Si site", "Guests in TiSi, on the Ti site", "Ta in silicides, between the sites", "Ta in silicides, on a metal's site", "Ta in silicides, on a non-metal's site"], "method": "Plane-wave PAW DFT in our DFT code, in a neutral periodic cell of the ideal crystal, of fixed size, at 0 K, with no zero-point energy or spin–orbit coupling. The learned potential PET-MAD-S 1.6 proposed starting structures, and gives none of the values. r²SCAN relaxed them with quicker settings: a 2×2×2 k-mesh, a smearing of 0.2 eV, coarser grids, larger cores for a host's late metals, and plane waves that fade out around 390 eV. r²SCAN's energies are single points at those structures, on a 6×6×5 mesh (interpolated from a coarser one) with that cutoff at 390 eV and a search for lower electronic and magnetic states, and are extrapolated from a smearing of 0.1 eV to none. PBEsol, RPBE and optB86b-vdW gave single points on the coarse mesh, with spin only where r²SCAN has moments and with those structures stretched to each one's own lattice, and take r²SCAN's correction for the mesh. Tantalum has 13 valence electrons.", "definitions": "A solution energy is that of putting one guest atom in the crystal, and is positive where that costs energy. The guest comes from body-centred cubic Ta. A removed host atom goes to a reservoir at either of two limits. Each is where the host meets that pure element (hexagonal close-packed Ti; diamond-cubic Si) or, if that comes first, where the other element's vacancies cost nothing. Each method has its own limits, which are named as in r²SCAN. These are outer bounds, which ignore antisites, the host's other compounds and any that the guest would form. A relaxation volume is by how much the defect would swell the crystal at a fixed shape (which the bulk modulus also assumes), from the cell's pressure. The strain energy is roughly what that swelling would take off the solution energy, and hasn't been taken off. A route's highest saddle includes the making of any vacancy, and so is its activation energy in equilibrium, along its easiest direction. Routes and sites that aren't listed aren't compared, and may be lower.", "known_errors": "These solution energies haven't been checked against measurements. Interstitials' barriers in compounds haven't been checked against measurements. In compounds, activation energies were on average 51% off the measured ones, and 9 of 10 were too high. That misses our mark for the values. In tests, a final mesh 1.6 times as dense moved 9 solution energies by 0.03 eV on average (0.9% of their size, and 0.06 eV at most). Cells of twice the size moved 15 solution energies by 0.05 eV on average (1.4% of their size, and 0.19 eV at most). VASP in our DFT code's place moved 9 solution energies by 0.01 eV on average (0.3% of their size, and 0.03 eV at most).", "host": {"name": "TiSi", "structure": "FeB type", "space_group": "Pnma (62)", "r²SCAN lattice constants, Å": [6.507, 3.631, 4.99], "r²SCAN bulk modulus, GPa": 155, "supercell": "96 sites, at least 11.91 Å from their images", "formation energy, eV per atom": {"r²SCAN": -0.81, "PBEsol": -0.85, "RPBE": -0.74, "optB86b-vdW": -0.77}, "r²SCAN mean Bader charges, e": {"Ti": 1.26, "Si": -1.26}, "r²SCAN chemical potentials, in eV from the pure elements'": {"Ti-rich": {"Ti": 0.0, "Si": -1.61}, "Si-rich": {"Ti": -1.61, "Si": 0.0}}}, "sites": {"on the Ti site": {"solution energy, eV": {"against pure Ti": {"r²SCAN": 0.49, "PBEsol": 0.51, "RPBE": 0.49, "optB86b-vdW": 0.55}, "Ti-rich": {"r²SCAN": 0.49, "PBEsol": 0.51, "RPBE": 0.49, "optB86b-vdW": 0.55}, "Si-rich": {"r²SCAN": -1.12, "PBEsol": -1.2, "RPBE": -0.99, "optB86b-vdW": -1.0}}, "agreement": "r²SCAN, PBEsol, RPBE and optB86b-vdW put its value against pure Ti from 0.49 to 0.55 eV, a spread of 12% of r²SCAN's value.", "in r²SCAN": {"guest's nearest atoms' distances, Å": {"Si": [2.58, 2.6, 2.6, 2.6, 2.6, 2.73, 2.77], "Ti": [3.17, 3.17, 3.23, 3.23, 3.23, 3.23]}, "guest's Bader charge, e": 0.88, "guest's Bader volume, Å³": 15.7, "guest's moment, μB": 0.0, "relaxation volume, Å³": 0.4, "those distances in the perfect crystal, Å": {"Si": [2.56, 2.57, 2.57, 2.57, 2.57, 2.72, 2.76], "Ti": [3.19, 3.19, 3.23, 3.23, 3.23, 3.23]}, "guest's distance from the site, Å": 0.01, "largest move of a host atom, Å": 0.03, "strain energy of the fixed cell, eV": 0.0, "atoms around the guest (x y z from it, Å)": "Si -0.86 0.00 -2.43; Si 1.85 -1.82 0.09; Si 1.85 1.83 0.09; Si -1.44 -1.83 1.16; Si -1.44 1.83 1.16; Si -0.86 0.00 2.60; Si 2.41 0.00 -1.36; Ti -2.28 -1.81 -1.27; Ti -2.28 1.81 -1.27; Ti 0.97 -1.81 -2.49; Ti 0.97 1.82 -2.49; Ti 0.97 -1.81 2.50; Ti 0.97 1.81 2.50; Ti -3.24 0.00 1.22; Ti 3.25 0.00 1.22"}}, "on the Si site": {"solution energy, eV": {"against pure Si": {"r²SCAN": 3.53, "PBEsol": 3.56, "RPBE": 3.28, "optB86b-vdW": 3.36}, "Ti-rich": {"r²SCAN": 1.92, "PBEsol": 1.85, "RPBE": 1.8, "optB86b-vdW": 1.82}, "Si-rich": {"r²SCAN": 3.53, "PBEsol": 3.56, "RPBE": 3.28, "optB86b-vdW": 3.36}}, "agreement": "r²SCAN, PBEsol, RPBE and optB86b-vdW put its value against pure Si from 3.28 to 3.56 eV, a spread of 8% of r²SCAN's value.", "in r²SCAN": {"guest's nearest atoms' distances, Å": {"Si": [2.56, 2.56, 2.88], "Ti": [2.56, 2.61, 2.61, 2.71, 2.71, 2.79, 3.08]}, "guest's Bader charge, e": -0.36, "guest's Bader volume, Å³": 20.0, "guest's moment, μB": 0.0, "relaxation volume, Å³": 10.0, "those distances in the perfect crystal, Å": {"Si": [2.39, 2.39], "Ti": [2.56, 2.57, 2.57, 2.57, 2.57, 2.72, 2.76]}, "guest's distance from the site, Å": 0.35, "largest move of a host atom, Å": 0.26, "strain energy of the fixed cell, eV": 0.03, "atoms around the guest (x y z from it, Å)": "Si -0.85 1.83 1.57; Si -0.85 -1.83 1.57; Ti 0.59 0.00 -2.49; Ti 1.58 -2.06 0.29; Ti 1.58 2.06 0.29; Ti -1.73 1.84 -0.98; Ti -1.73 -1.84 -0.98; Ti 0.51 0.00 2.74; Si 2.75 0.00 -0.86; Ti -2.68 0.00 1.51"}}, "added, as an interstitial": {"solution energy, eV": {"r²SCAN": 5.64, "PBEsol": 5.4, "RPBE": 5.24, "optB86b-vdW": 5.38}, "agreement": "r²SCAN, PBEsol, RPBE and optB86b-vdW put it from 5.24 to 5.64 eV, a spread of 7% of r²SCAN's value.", "in r²SCAN": {"form": "The guest is on a site of Ti, 0.31 Å from its centre. An atom of Ti (2.6 Å from the guest) stands on a site of Si. An atom of Si (4.1 Å from the guest) lies off the sites, 2.29 Å from an atom of Ti.", "guest's nearest atoms' distances, Å": {"Si": [2.49, 2.53, 2.54, 2.66, 2.76, 2.76], "Ti": [2.58, 2.92, 3.13, 3.18, 3.2]}, "guest's Bader charge, e": 0.58, "guest's Bader volume, Å³": 16.4, "guest's moment, μB": 0.04, "relaxation volume, Å³": 26.4, "atoms around the guest (x y z from it, Å)": "Si -1.39 1.64 1.25; Si -0.72 -0.25 -2.41; Si 1.93 1.65 0.10; Ti 1.45 -2.12 0.17; Si -1.18 -2.10 1.14; Si -0.80 -0.20 2.63; Si 2.45 -0.27 -1.24; Ti -2.15 1.55 -1.21; Ti 1.09 1.59 -2.46; Ti 1.08 1.57 2.55; Ti -2.10 -2.08 -1.21; Ti -3.10 -0.28 1.26; Ti 0.13 3.37 0.05; Ti 1.12 -2.09 -2.48", "strain energy of the fixed cell, eV": 0.24}}}, "compared": {"Ti-rich": {"lowest of these sites": {"r²SCAN": "Ti site", "PBEsol": "Ti site", "RPBE": "Ti site", "optB86b-vdW": "Ti site"}, "each route's highest saddle over the guest on its lowest site, eV": {"as an interstitial": {"r²SCAN": 6.9, "PBEsol": 6.6, "RPBE": 6.45, "optB86b-vdW": 6.47}, "by Ti vacancies": {"r²SCAN": 7.39, "PBEsol": 7.34, "RPBE": 6.77, "optB86b-vdW": 7.02}}, "lowest of these routes": {"r²SCAN": "as an interstitial", "PBEsol": "as an interstitial", "RPBE": "as an interstitial", "optB86b-vdW": "as an interstitial"}}, "Si-rich": {"lowest of these sites": {"r²SCAN": "Ti site", "PBEsol": "Ti site", "RPBE": "Ti site", "optB86b-vdW": "Ti site"}, "each route's highest saddle over the guest on its lowest site, eV": {"as an interstitial": {"r²SCAN": 8.51, "PBEsol": 8.3, "RPBE": 7.93, "optB86b-vdW": 8.02}, "by Ti vacancies": {"r²SCAN": 5.78, "PBEsol": 5.63, "RPBE": 5.29, "optB86b-vdW": 5.48}}, "lowest of these routes": {"r²SCAN": "by Ti vacancies", "PBEsol": "by Ti vacancies", "RPBE": "by Ti vacancies", "optB86b-vdW": "by Ti vacancies"}}}, "run_times": ["r²SCAN relaxation of the perfect supercell, in our DFT code (96 atoms): 67 s on 16 vCPUs (AMD EPYC).", "r²SCAN single points at the full cutoff, on the fine mesh with a search for lower electronic states, and on the coarse mesh, in our DFT code, 9 runs (96 to 97 atoms): 22 to 47 s each on one H100.", "single points in PBEsol, RPBE, optB86b-vdW, in our DFT code, 4 runs (96 to 97 atoms): 11 to 46 s each on one H100.", "relaxations of a reference crystal or molecule in each functional, in our DFT code, 8 runs (1 to 8 atoms): 5 to 53 s each on 8 vCPUs (AMD EPYC).", "a search for single sites' forms with the learned potential PET-MAD-S 1.6, which only proposes structures, 2 runs (96 atoms): 56 to 66 s each on 4 vCPUs (AMD EPYC, Intel Xeon).", "r²SCAN relaxations of one site, in our DFT code, 2 runs (96 atoms): 159 to 305 s each on 8 vCPUs (AMD EPYC 9755, Intel Xeon 6975P-C).", "a search for forms and paths with the learned potential PET-MAD-S 1.6, which only proposes structures, 2 runs (97 atoms): 2,307 to 2,767 s each on 8 vCPUs (AMD EPYC, Intel Xeon).", "a stretch of the search for the lowest path, which is many r²SCAN relaxations and elastic bands, in our DFT code (97 atoms): 1,198 s on one H100."]}